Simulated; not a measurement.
{"formula": "HfTi6Sn4", "space_group": "R-3m", "property": "orbital make-up of the electronic states", "method": {"name": "r²SCAN, with Löwdin's projections of the states", "program": "our DFT code", "known_error": "In our tests on 61 crystals, our DFT code and VASP agreed within 0.05 eV on a centre and 1 point on a share nine times in ten, but another choice of orbitals often changes a share by 10 to 60% of itself, and typically moves a centre by 0.1 eV, or by 0.3 for an early metal's d and 0.7 for a metal's p."}, "notes": ["Our DFT code projects the states on free atoms' orbitals, made orthogonal by Löwdin's method, and our own script averages over energy, so counts and shares are approximate.", "A shell's centre is the mean energy of the middle 80% of its filled states, over all its element's atoms, and its marks are the means around their 10% and 90% points. Its count includes its share of the bonds, so a formally empty shell has one too.", "Energies are from the Fermi level, and states are counted down to −17 eV. A shell may have gaps between its marks, so its centre is a mean and needn't be a level. Weight in a distant band can pull a mark far out, and the centre too.", "Densities of states are of both spins, and are converged to about 5%, except beside narrow peaks and in dips. Those at the Fermi level are averaged over about 0.1 eV, so beside a steep edge they take in its tail.", "The rest of the states lies in shells that aren't named, such as most elements' outer s, or in no orbital, as between the atoms. Most metals' empty p shells aren't projected on, so their neighbours' counts and shares take in part of that weight.", "These states are calculated without spin–orbit coupling, which would split Hf 5d and Sn 5p.", "The remaining notes are on the crystal's structure and ground state.", "r²SCAN can give a metal moments that are too large, or that the real one lacks, and can choose the wrong order."], "caution": "The crystal's structure or ground state is in some doubt; see the notes after the results.", "structure": {"cell": {"a": 5.727, "c": 22.515}, "sites": [["Hf", "3a", 0, 0, 0], ["Ti", "18h", 0.1622, 0.8378, 0.439], ["Sn", "6c", 0, 0, 0.1259], ["Sn", "6c", 0, 0, 0.332]], "relaxed_in": "r²SCAN", "starting_structure": "a calculated one from the Open Quantum Materials Database"}, "values": {"filled_shells": {"Hf 5d": {"electrons_per_atom": 3.1, "centre_eV": -1.9, "lower_mark_eV": -6.0, "upper_mark_eV": -0.4}, "Ti 3d": {"electrons_per_atom": 2.9, "centre_eV": -1.5, "lower_mark_eV": -3.9, "upper_mark_eV": -0.3}, "Sn 5s": {"electrons_per_atom": 1.4, "centre_eV": -8.06, "lower_mark_eV": -9.5, "upper_mark_eV": -4.6}, "Sn 5p": {"electrons_per_atom": 3.2, "centre_eV": -3.01, "lower_mark_eV": -5.4, "upper_mark_eV": -1.3}}, "states_at_the_fermi_level_per_eV_per_atom": 0.6, "mean_states_per_eV_per_atom_in_ranges_from_the_fermi_level": {"−1.5 to 0 eV": 0.81, "−0.3 to 0 eV": 0.66, "0 to 0.3 eV": 0.71, "0 to 1.5 eV": 0.84}, "shares_at_the_fermi_level_percent": {"Ti 3d": 76, "Sn 5p": 9, "Hf 5d": 8, "Sn 5s": 1, "the rest": 6}, "states_at_the_fermi_level_per_eV_per_atom_of_its_element": {"Hf 5d": 0.53, "Ti 3d": 0.84, "Sn 5s": 0.01, "Sn 5p": 0.15}}, "ground_state": {"method": "r²SCAN", "program": "our DFT code", "energy_above_hull_meV_per_atom": 14, "magnetic_order": "antiferromagnetic", "kind_of_order_is_decided_in_this_method": false}, "notes_on_the_results": {"notes": ["Within 1.5 eV of the Fermi level the density of states, per eV and atom and averaged over about 0.1 eV, is highest (1.28) at the upper end of that range. Within 1.5 eV of the Fermi level it is lowest (0.55) at +0.70 eV.", "The remaining notes are on the crystal's structure and ground state.", "The magnetic order is undecided, since the lowest states are too close to rank with confidence."]}, "run_times": {"this_property": ["Our DFT code, r²SCAN single point with density of states, 2 runs (22 atoms, 7×7×7 k-mesh, 13×13×13 k-mesh for the density of states, spin-polarised): 4.6 to 9.4 min each on 16 vCPUs (AMD EPYC)."]}}